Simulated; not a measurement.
{"formula": "SiB6", "space_group": "Pm-3m", "property": "relaxed structure and ground state", "method": {"name": "revPBE", "program": "dft", "in_general": "The crystal is relaxed with density functional theory in a plane-wave PAW code, using revPBE, a GGA functional, with spin. DFT starts from a learned potential's guess (PET-MAD or PET-OMat) where that lies near the starting structure, and from the starting structure too where the guess goes far. A few collinear magnetic orders are tried wherever a moment survives, and the relaxation keeps the starting symmetry unless such an order lowers it. All this is at 0 K, for perfectly ordered crystals, without zero-point energy, spin–orbit coupling, a Hubbard U or long-range dispersion forces."}, "caution": "Some of these results are doubtful; see the notes after them.", "values": {"volume_Å3_per_atom": 10.22, "density_g_per_cm3": 2.16, "formation_energy_eV_per_atom": 0.452, "band_gap_eV": 0.0, "magnetic_order": "none"}, "structure": {"cell": {"a": 4.152}, "sites": [["Si", "1a", 0, 0, 0], ["B", "6f", 0.2001, 0.5, 0.5]], "relaxed_in": "revPBE", "starting_structure": "a calculated one from the Materials Project", "before_relaxation": {"space_group": "Pm-3m", "cell": {"a": 4.134}, "sites": [["Si", "1a", 0, 0, 0], ["B", "6f", 0.2, 0.5, 0.5]]}}, "notes_on_the_results": {"notes": ["Relaxed SiB₆: space group Pm-3m, 7 atoms in the primitive cell, 10.22 Å³ per atom, 2.16 g/cm³", "Neighbours: Si has 24 B at 3.05 Å. B has 5 B (1 at 1.66 and 4 at 1.76 Å).", "Formation energy: 0.452 eV per atom, from Si (space group Fd-3m) and α-rhombohedral B (space group R-3m).", "Magnetism: no moments survive from a start with parallel spins.", "Band gap (revPBE): none, or under 0.05 eV, as the valence and conduction bands touch or nearly do. They are at most 0.04 eV apart, and the search goes no further. The density of states at the Fermi level, averaged over about 0.1 eV, is 0.02 per eV per atom."], "on_the_method": {"caveats": ["This cubic structure comes from an early report, and calculations find it mechanically unstable. Real SiB₆ is a far larger, disordered orthorhombic crystal."]}}, "run_times": {"this_calculation": ["The learned potential PET-MAD, first guess at the structure, which DFT may not use (7 atoms): 17 s on 4 vCPUs (AMD EPYC).", "revPBE single point, 3 runs (7 atoms): from 4 s (128 k-points, spin-polarised) to 5 s (500 k-points, light settings) on 4 vCPUs (Intel Xeon), summing to 14 s.", "revPBE relaxation, 3 runs (7 atoms): from 4 s (9×9×9 k-mesh, 4 steps) to 7 s (1,372 k-points, 4 steps) on 4 vCPUs (Intel Xeon), summing to 17 s.", "revPBE single point with band energies, 3 runs (7 atoms, 686 k-points): from 6 s (bands at 8 k-points) to 10 s (bands at 345 k-points) on 4 vCPUs (Intel Xeon), summing to 23 s.", "Together these used 4.7 vCPU-minutes."]}}